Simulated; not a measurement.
{"material": "amorphous Fe₆₆Zr₁₈B₁₆", "nominal_atomic_percent": {"B": 16.0, "Fe": 66.0, "Zr": 18.0}, "how_its_cells_were_made": "The learned potential PET-OMat-S 1.0 cooled 4 melts of about 100 atoms (starting temperature 3100 to 3300 K) at 85 to 90 K/ps, with its pressure corrected to DFT's, to 45% of their starting temperature, and then to 300 K in a few ps. VASP, in r²SCAN at one k-point, with collinear spin from a ferromagnetic start, then relaxed each glass's atoms and volume at 0 K. So fast a quench leaves more disorder than a real glass has, and the composition may really crystallise or unmix.", "cell": "Number 1 of 4. One cell's values scatter about the glass's.", "atoms_in_the_cell": {"B": 16, "Fe": 66, "Zr": 18}, "structure": {"method": "A learned potential's quench, relaxed in r²SCAN by VASP.", "cubic_cell_side_angstrom": 10.842, "positions_angstrom": {"B": [[4.73, 9.76, 7.75], [9.62, 2.14, 7.83], [10.59, 4.94, 1.84], [8.85, 4.55, 10.07], [7.42, 7.78, 5.71], [5.12, 6.86, 3.49], [2.25, 9.15, 1.38], [3.44, 0.98, 5.07], [0.2, 10.29, 4.42], [4.56, 2.77, 7.24], [4.1, 10.35, 9.28], [7.61, 2.1, 4.49], [2.57, 8.56, 6.07], [3.4, 2.81, 0.67], [7.43, 8.31, 8.85], [7.63, 4.77, 2.85]], "Fe": [[7.55, 4.15, 5.09], [9.64, 8.11, 9.46], [3.92, 8.29, 2.6], [4.93, 0.33, 3.5], [3.04, 7.24, 0.65], [5.12, 1.74, 1.52], [8.15, 2.64, 9.21], [8.98, 3.07, 3.07], [2.72, 9.23, 7.95], [6.13, 3.3, 3.27], [7.43, 8.73, 0.02], [2.19, 5.19, 4.33], [1.75, 4.42, 1.39], [0.41, 9.85, 8.98], [8.76, 5.44, 1.19], [10.36, 1.36, 9.79], [2.66, 9.24, 10.29], [5.37, 2.01, 5.32], [3.06, 0.73, 0.87], [0.56, 8.39, 0.34], [0.75, 1.82, 2.07], [3.23, 7.28, 4.58], [2.78, 2.98, 8.46], [0.92, 10.8, 0.49], [9.37, 1.22, 1.33], [5.98, 0.77, 7.38], [4.29, 9.95, 5.68], [10.24, 6.28, 7.98], [10.71, 9.81, 2.37], [1.8, 10.63, 6.12], [4.51, 4.84, 7.91], [1.66, 2.42, 10.6], [0.41, 8.33, 7.04], [8.78, 8.31, 7.18], [8.77, 6.15, 6.0], [4.32, 7.59, 6.88], [8.47, 4.55, 7.84], [7.16, 6.37, 4.09], [9.54, 10.01, 0.08], [7.97, 6.45, 9.72], [6.1, 10.04, 9.31], [2.23, 0.56, 9.26], [1.43, 7.32, 9.28], [7.32, 0.61, 0.11], [0.51, 3.85, 3.4], [3.6, 0.86, 7.29], [5.56, 8.02, 5.04], [7.12, 1.13, 2.69], [0.88, 1.69, 7.64], [6.43, 8.89, 7.16], [9.2, 7.76, 1.38], [6.51, 8.56, 2.98], [9.39, 0.71, 3.8], [10.74, 6.0, 10.75], [3.7, 5.68, 2.54], [6.63, 6.31, 7.33], [4.84, 4.12, 1.08], [6.43, 3.49, 7.39], [1.05, 8.47, 4.8], [10.22, 3.4, 0.53], [0.78, 1.51, 4.47], [9.45, 5.53, 3.56], [8.21, 9.95, 2.11], [7.97, 1.96, 6.51], [0.19, 6.19, 5.25], [6.31, 4.73, 9.57]], "Zr": [[3.28, 2.77, 3.15], [4.91, 5.03, 5.26], [10.04, 0.04, 6.44], [5.01, 1.98, 9.69], [7.1, 10.45, 5.09], [1.05, 6.98, 2.56], [0.23, 3.95, 8.84], [4.9, 7.63, 9.37], [8.33, 10.67, 8.57], [9.33, 8.35, 4.22], [10.13, 3.54, 5.77], [7.34, 3.26, 0.82], [3.14, 4.99, 10.1], [2.46, 3.05, 5.96], [5.09, 9.9, 0.93], [2.18, 6.13, 7.02], [6.16, 6.42, 1.31], [2.38, 10.46, 3.34]]}}, "density": {"method": "The volume that VASP's r²SCAN gave after the learned potential's quench.", "known_error": "Against 31 measured amorphous metals it was 3% high on average, and its root-mean-square error in a change was 9%.", "g_per_cm3": 7.17}}